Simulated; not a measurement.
{"formula": "ZrFe2Si2", "space_group": "I4/mmm", "property": "magnetocrystalline anisotropy and orbital moments", "method": {"name": "r²SCAN with spin–orbit coupling, in the projected form, by second variation, summed by tetrahedra", "program": "dft", "known_error": "On 20 ferromagnetic metals in our tests, given their measured structures and orders, it had the measured easy direction for 16 and the anisotropy constant within a factor of two for 10, but another order can reverse its sign. r²SCAN has no unique form for spins that can tilt. On 60 random magnets with small cells, in the DFT code but with smearing, older PAW data and coarser k-meshes, the spin–orbit part in its multicollinear form, which we trust less, differed from the projected form's by a median of 21%, and had the other sign for 6. In the projected form, second variation came within 10% of self-consistent runs for 56 of the 58 of those that had both."}, "notes": ["The anisotropy is for 0 K, and includes the dipolar energy. We haven't tested the orbital moments against measurements.", "The remaining notes are on the crystal's structure and ground state.", "r²SCAN can give a metal moments that are too large, or that the real one lacks, and can choose the wrong order."], "caution": "The crystal's structure or ground state is in some doubt; see the notes after the results.", "structure": {"cell": {"a": 3.676, "c": 10.563}, "sites": [["Zr", "2a", 0, 0, 0], ["Fe", "4d", 0, 0.5, 0.25], ["Si", "4e", 0, 0, 0.3912]], "relaxed_in": "r²SCAN", "starting_structure": "a calculated one from the Materials Project"}, "values": {"anisotropy_constant_MJ_per_m3": -1.67, "anisotropy_energy_meV_per_magnetic_atom": -0.37, "easy_plane_at_right_angles_to": "c", "direction_is_clear_of_the_k_point_error": true, "orbital_moments_μB": {"spins along c": {"Fe": 0.057}, "spins along a": {"Fe": 0.061}}}, "ground_state": {"method": "r²SCAN", "program": "dft", "energy_above_hull_meV_per_atom": 0, "magnetic_order": "antiferromagnetic"}, "notes_on_the_results": {"notes": ["In the calculated order, spins are parallel out to 5.20 Å, and opposed in all of the Fe–Fe pairs at 5.28 Å and in none at 5.81 Å. The real crystal's pattern can be another.", "Spin–orbit coupling is added to the collinear state by second variation. In r²SCAN the spin moments within atomic spheres are Fe ±2.56 μB.", "The spins lie in the plane at right angles to c. Along c they cost 0.371 meV per magnetic atom more, so K = −1.67 MJ/m³, to within about 0.02 from the k-points and how they are summed.", "In meV per magnetic atom, the energy along a less that along c is made of −0.240 from spin–orbit coupling in second variation with smearing, −0.004 from removing the smearing and −0.127 from the dipolar fields between the atoms (without a sample's shape). Half the change in each element's spin–orbit energy is Zr −0.109, Fe −0.113, Si −0.013. That splits what two elements cause together equally between them, and would add up to the first part if second order were exact.", "Orbital moments are means over a site's atoms, projected on orthogonalised (Löwdin) atomic orbitals, in second variation, and positive where parallel to the atom's spin.", "The dipolar part is summed over the spin density of the run without spin–orbit coupling. It leaves out each atom's field on itself, taking an atom to be all the points that lie nearest to it. With touching spheres as the atoms, it would be −0.126 meV per magnetic atom, in place of −0.127.", "In its projected form, r²SCAN sees the spin density only along the direction that is being tested, so a tilt of the spins away from that direction has no exchange field.", "The finest k-mesh has 2,304 points. The directions' energies are summed on it by tetrahedra, which have no smearing but converge more slowly with the k-mesh. The density, the spin and orbital moments and the elements' shares have a Gaussian smearing of 0.1 eV. The PAW data and the cutoff, of 561 eV, are the defaults of the DFT code.", "The remaining notes are on the crystal's structure and ground state.", "The crystal's relaxation moved far from the starting structure."]}, "run_times": {"this_property": ["r²SCAN single point (10 atoms, 288 k-points, spin-polarised): 23 s on 4 vCPUs (Intel Xeon).", "NumPy and SciPy, dipolar sum over the spin density: 8 s on 4 vCPUs (Intel Xeon).", "r²SCAN single point with force-theorem magnetic anisotropy, continued from the converged state (10 atoms, 288 k-points, 2,304-point k-mesh for the non-self-consistent bands, spin-polarised): 2.4 min on 4 vCPUs (Intel Xeon).", "Together these used 12 vCPU-minutes."]}}